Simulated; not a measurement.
{"formula": "C14H16N2O2", "space_group": "P2_1", "property": "relaxed structure and formation energy", "method": {"name": "r²SCAN+rVV10", "program": "dft", "known_error": "On molecular and organic crystals with hydrogen in our tests, none with a Hubbard U, it put 14 formation energies 0.1 eV per atom below their measured enthalpies, and made volumes 5% too small, on average. Its competing phases and elements may have used any of our builds. Put on one zero, their energies agreed within 0.13 meV per atom in nine of ten, but about one magnetic run in fifty ended in another state."}, "notes": ["The hull is built from a list of measured and predicted phases of these elements, in the same method. Most of those were relaxed by a learned potential and then loosely by DFT, which in a few left the potential's cell as it was.", "The formation energy leaves out zero-point energy, which matters with so much hydrogen.", "The cohesive energy is relative to free atoms, and not to free molecules.", "An organic compound can lie far above the hull and still keep, since its bonds change only over high barriers.", "The groups are judged by their atoms' distances, and leave out bonds to metals.", "A label such as C1 counts that element's sites, in the structure's order.", "The formation energy is relative to graphite, H₂ molecules, O₂ molecules and N₂ molecules.", "Our list of phases has no other structure of this formula, so none was compared.", "In a crystal of molecules, the gap in r²SCAN+rVV10 was typically 35 to 45% narrower than by G₀W₀ in our tests."], "structure": {"cell": {"a": 5.934, "b": 8.93, "c": 11.38, "beta": 93.35}, "sites": [["C", "2a", 0.0226, 0, 0.3778], ["C", "2a", 0.0355, 0.3588, 0.6654], ["C", "2a", 0.0705, 0.3589, 0.2338], ["C", "2a", 0.1148, 0.7762, 0.2544], ["C", "2a", 0.1209, 0.5786, 0.5519], ["C", "2a", 0.1519, 0.0707, 0.7214], ["C", "2a", 0.1747, 0.9095, 0.7571], ["C", "2a", 0.1938, 0.5053, 0.204], ["C", "2a", 0.1988, 0.5263, 0.0716], ["C", "2a", 0.2406, 0.2928, 0.6366], ["C", "2a", 0.3226, 0.5134, 0.5219], ["C", "2a", 0.3807, 0.3717, 0.5635], ["C", "2a", 0.3793, 0.4452, 0.9026], ["C", "2a", 0.4683, 0.0697, 0.1342], ["H", "2a", 0.0898, 0.2715, 0.1685], ["H", "2a", 0.0728, 0.6887, 0.5191], ["H", "2a", 0.0942, 0.8189, 0.1635], ["H", "2a", 0.14, 0.3194, 0.3192], ["H", "2a", 0.1826, 0.0489, 0.3564], ["H", "2a", 0.2098, 0.4579, 0.8623], ["H", "2a", 0.2671, 0.8445, 0.6946], ["H", "2a", 0.2928, 0.7893, 0.2831], ["H", "2a", 0.2689, 0.9042, 0.8427], ["H", "2a", 0.2966, 0.0562, 0.0959], ["H", "2a", 0.3668, 0.5097, 0.2426], ["H", "2a", 0.4344, 0.5702, 0.4641], ["H", "2a", 0.4439, 0.3344, 0.8821], ["H", "2a", 0.4678, 0.6781, 0.8929], ["H", "2a", 0.4654, 0.0698, 0.2302], ["H", "2a", 0.4642, 0.8194, 0.4615], ["O", "2a", 0.0679, 0.6034, 0.0125], ["O", "2a", 0.3644, 0.4444, 0.0296], ["N", "2a", 0.0573, 0.6185, 0.2561], ["N", "2a", 0.3064, 0.1493, 0.6739]], "relaxed_in": "r²SCAN+rVV10", "before_relaxation": {"source": "a measured one from the Crystallography Open Database", "space_group": "P2_1", "cell": {"a": 6.054, "b": 9.144, "c": 11.523, "beta": 92.91}, "sites": [["C", "2a", 0.0176, 0, 0.3769], ["C", "2a", 0.0401, 0.363, 0.6653], ["C", "2a", 0.0591, 0.3738, 0.2333], ["C", "2a", 0.1065, 0.7812, 0.2548], ["C", "2a", 0.1216, 0.5774, 0.5534], ["C", "2a", 0.1581, 0.0816, 0.7206], ["C", "2a", 0.1809, 0.9237, 0.755], ["C", "2a", 0.1817, 0.5158, 0.2039], ["C", "2a", 0.1892, 0.5363, 0.0729], ["C", "2a", 0.2412, 0.3001, 0.636], ["C", "2a", 0.3199, 0.5153, 0.5238], ["C", "2a", 0.3781, 0.3777, 0.5643], ["C", "2a", 0.3789, 0.4612, 0.9074], ["C", "2a", 0.4776, 0.0826, 0.1279], ["H", "2a", 0.0693, 0.3008, 0.1703], ["H", "2a", 0.0813, 0.6723, 0.5263], ["H", "2a", 0.0866, 0.8204, 0.1748], ["H", "2a", 0.1205, 0.3307, 0.3069], ["H", "2a", 0.1548, 0.0418, 0.3579], ["H", "2a", 0.2308, 0.4715, 0.8678], ["H", "2a", 0.2532, 0.8666, 0.6946], ["H", "2a", 0.2636, 0.7937, 0.2812], ["H", "2a", 0.2678, 0.9133, 0.8297], ["H", "2a", 0.3311, 0.0726, 0.0886], ["H", "2a", 0.3347, 0.5155, 0.241], ["H", "2a", 0.4157, 0.5673, 0.4756], ["H", "2a", 0.4427, 0.367, 0.8831], ["H", "2a", 0.4567, 0.6761, 0.8937], ["H", "2a", 0.4636, 0.0796, 0.2123], ["H", "2a", 0.4865, 0.8354, 0.457], ["O", "2a", 0.0604, 0.6076, 0.0143], ["O", "2a", 0.3569, 0.4602, 0.033], ["N", "2a", 0.0479, 0.6273, 0.2559], ["N", "2a", 0.3078, 0.1581, 0.6724]]}}, "values": {"formation_energy_eV_per_atom": -0.168, "energy_above_hull_meV_per_atom": 166, "cohesive_energy_eV_per_atom": 4.89, "band_gap_eV": 3.42, "gap_is_direct": false, "least_direct_gap_eV": 3.48, "density_g_per_cm3": 1.35, "volume_Å3_per_atom": 8.85, "magnetic_order": "none", "covalent_groups_of_non_metals_per_formula_unit": {"C14H16N2O2": 1}, "dimensions_of_bonding": 0, "is_polar": true, "nearest_neighbours_Å": {"C–H": 1.08, "C–O": 1.21, "C–N": 1.3, "C–C": 1.39}, "neighbours": {"C1, C5, C11 and C12": "1 H at 1.08 to 1.09 Å and 2 C at 1.39 to 1.40 Å (C–C–C 120 to 121°)", "C2": "3 C (1 at 1.39, 1 at 1.41 and 1 at 1.51 Å)", "C3 and C7": "2 H at 1.09 to 1.10 Å (108 to 109° apart) and 2 C at 1.50 to 1.55 Å (C–C–C 103°)", "C4": "2 H at 1.09 and 1.10 Å (107° apart), 1 N at 1.45 Å and 1 C at 1.51 Å (N–C–C 109°)", "C6": "2 N at 1.30 and 1.35 Å (126° apart) and 1 C at 1.50 Å", "C8": "1 H at 1.09 Å, 1 N at 1.44 Å and 2 C at 1.52 and 1.55 Å", "C9": "2 O at 1.21 and 1.34 Å (125° apart) and 1 C at 1.52 Å", "C10": "1 N at 1.40 Å and 2 C at 1.40 and 1.41 Å", "C13": "2 H at 1.09 Å (109° apart), 1 O at 1.45 Å and 1 C at 1.51 Å (O–C–C 111°)", "C14": "3 H at 1.09 Å and 1 C at 1.51 Å", "H1, H2, H3, H4, H5, H6, H7, H8, H9, H10, H11, H12, H13, H14, H15 and H16": "1 C at 1.08 to 1.10 Å", "O1": "1 C at 1.21 Å", "O2": "2 C at 1.34 and 1.45 Å (116° apart)", "N1": "3 C (1 at 1.35, 1 at 1.44 and 1 at 1.45 Å)", "N2": "2 C at 1.30 and 1.40 Å (115° apart)"}, "lowest_mixture_of_other_formulas": [{"formula": "NH3·H2O", "space_group": "Pbca", "share_of_atoms": 0.412, "formation_energy_eV_per_atom": -0.675}, {"formula": "C", "share_of_atoms": 0.368}, {"formula": "CH4", "space_group": "I-43m", "share_of_atoms": 0.221, "formation_energy_eV_per_atom": -0.258, "structure_is_from": "the Materials Project"}], "energy_above_that_mixture_meV_per_atom": 166}, "measured": ["Measured at 187 K: a = 6.054 Å, b = 9.144 Å, c = 11.523 Å and β = 92.91° (Ma et al., Acta Crystallographica E, 2008; COD 2218285). The relaxed volume is 5.5% smaller. In the measured cell, the relaxed fractional coordinates put every atom but H within 0.11 Å of its measured place, and every H within 0.25 Å. A measured place of H is often rough, above all where it was found with X-rays, which hardly see H and put it too near the atom that it is bonded to."], "notes_on_the_results": {"notes": ["DFT reaches this structure both by itself and after a learned potential has taken the relaxation's first steps. No distortion of lower symmetry was looked for, except any that an order of spins or orbitals brings, so the crystal may be unstable against one.", "Its volume ends 6% smaller than in the measured structure from which it began. The calculation leaves out thermal and zero-point expansion.", "The strongest bonds, judged by their lengths, form separate C₁₄H₁₆O₂N₂ groups, and the shortest contact between those is H–H at 2.20 Å. Between atoms other than H it is C–C at 3.38 Å.", "No moments survive from a start with parallel spins.", "The band gap is indirect, from the zone-boundary point k = (0, 0, 0.5) to the zone-boundary point k = (0.5, 0.5, 0). The least direct gap lies at a point near k = (0.5, 0.38, −0.11). Here k is in the reciprocal axes of the conventional cell."]}, "run_times": {"relaxation_and_ground_state": ["The learned potential PET-MAD, first guess at the structure, which DFT may not use (68 atoms): 41 s on 4 vCPUs (AMD EPYC).", "r²SCAN+rVV10 single point, 2 runs (68 atoms, 16 k-points, spin-polarised): 18 to 20 s each on 16 vCPUs (AMD EPYC).", "r²SCAN+rVV10 relaxation, 4 runs (68 atoms): from 22 s (12 k-points, 8 steps) to 43 s (16 k-points, 15 steps) on 16 vCPUs, summing to 2.2 min.", "r²SCAN+rVV10 single point with band energies, 3 runs (68 atoms, 16 k-points): from 13 s (bands at 10 k-points) to 35 s (bands at 55 k-points) on 16 vCPUs (AMD EPYC), summing to 75 s.", "Together these used 68 vCPU-minutes."]}}